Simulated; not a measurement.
{"series": "Capture at the levels of C_Si–S_C in 4H-SiC", "what_changes": "the charge", "about": "These values are gathered from the members' own records, and the series may have further members that aren't given here. A pair of members is compared in the methods that have both. The methods disagree on it if two put it in opposite orders, each by more than any stated margin, and it's otherwise too close to tell if one is within that margin. Signs are counted likewise. A percentage is null where the mean size is within the margin. Agreement between methods doesn't show that they're right.", "quantities": [{"quantity": "the level above the valence band, in eV", "methods_and_checks": ["DFT, in supercells of 120 to 224 sites, with the screened hybrid HSE06, r²SCAN with 1/ε∞ of exact exchange (DD-r²SCAN), the middle-range hybrid HISS and plain r²SCAN. Each has its own band edges and its own curves, along the line between the two charges' minima. A small v is a vacancy. HSE06's levels passed their lab check, missing 55 measured ones, mostly in Si, Ge and GaN, by 0.13 eV on average (10% of the gap), while HISS's and r²SCAN's failed it. HSE06's differences within a host missed by 0.14 eV, nearly their own mean size, its only three in oxides were about 0.4 eV too shallow, and no gate oxide or silicon nitride was checked."], "members": [{"member": "(+2/+1)", "note": "It lies on the hexagonal site of C and the quasi-cubic site of Si. Its own record has further notes. The search for starts, in HSE06 or r²SCAN, met a state well under its own lowest C_Si–S_C(+2), at this charge or another, in which the host had rearranged further or another defect had formed. That state wasn't taken as a start.", "HSE06": 1.51, "DD-r²SCAN": 1.55, "HISS": 1.73, "r²SCAN": 1.09}, {"member": "(+1/0)", "note": "It lies on the hexagonal site of C and the quasi-cubic site of Si.", "HSE06": 2.35, "DD-r²SCAN": 2.57, "HISS": 2.78, "r²SCAN": 1.99}], "agreement": {"margin": 0.03, "all methods": {"on_each_member's_sign": {"disagree": 0}, "on_each_pair's_order": {"disagree": 0}}, "DD-r²SCAN against HSE06": {"on_each_member's_sign": {"disagree": 0}, "on_each_pair's_order": {"disagree": 0}, "mean_difference": 0.13, "mean_absolute_difference_as_percent_of_the_mean_size": 6.7, "mean_absolute_difference_in_changes_between_members_as_percent_of_their_mean_size": 21.4}, "HISS against HSE06": {"on_each_member's_sign": {"disagree": 0}, "on_each_pair's_order": {"disagree": 0}, "mean_difference": 0.325, "mean_absolute_difference_as_percent_of_the_mean_size": 16.8, "mean_absolute_difference_in_changes_between_members_as_percent_of_their_mean_size": 25.0}, "r²SCAN against HSE06": {"on_each_member's_sign": {"disagree": 0}, "on_each_pair's_order": {"disagree": 0}, "mean_difference": -0.39, "mean_absolute_difference_as_percent_of_the_mean_size": 20.2, "mean_absolute_difference_in_changes_between_members_as_percent_of_their_mean_size": 7.1}}}, {"quantity": "the mean of the two charges' relaxation energies, in eV", "methods_and_checks": ["DFT, in supercells of 120 to 224 sites, with the screened hybrid HSE06, r²SCAN with 1/ε∞ of exact exchange (DD-r²SCAN), the middle-range hybrid HISS and plain r²SCAN. Each has its own band edges and its own curves, along the line between the two charges' minima. A small v is a vacancy. These missed their lab check: 20 in HSE06, mostly in GaN, were too large by 0.17 eV on average (53% of their mean), as an offset and not a factor, though changes within a host were good to 28%."], "members": [{"member": "(+2/+1)", "note": "It lies on the hexagonal site of C and the quasi-cubic site of Si. Its own record has further notes.", "HSE06": 0.57, "DD-r²SCAN": 0.54, "r²SCAN": 0.44}, {"member": "(+1/0)", "note": "It lies on the hexagonal site of C and the quasi-cubic site of Si.", "HSE06": 0.63, "DD-r²SCAN": 0.71, "HISS": 0.75, "r²SCAN": 0.62}]}, {"quantity": "the classical barrier to capturing an electron, in eV, where the level is in the gap and the curves give one under 2.5", "methods_and_checks": ["DFT, in supercells of 120 to 224 sites, with the screened hybrid HSE06, r²SCAN with 1/ε∞ of exact exchange (DD-r²SCAN), the middle-range hybrid HISS and plain r²SCAN. Each has its own band edges and its own curves, along the line between the two charges' minima. A small v is a vacancy. These missed their lab check: half of 16 in HSE06 were 0.12 to 2.3 eV where the measured activation energy is under 0.09, so a high one doesn't show that the real capture is slow."], "members": [{"member": "(+2/+1)", "note": "It lies on the hexagonal site of C and the quasi-cubic site of Si. Its own record has further notes. HSE06's, DD-r²SCAN's, HISS's and r²SCAN's rest on an extended curve."}, {"member": "(+1/0)", "note": "It lies on the hexagonal site of C and the quasi-cubic site of Si.", "HSE06": 0.08, "HISS": 0.07, "r²SCAN": 0.03}]}, {"quantity": "the classical barrier to capturing a hole, in eV, where the level is in the gap and the curves give one under 2.5", "methods_and_checks": ["DFT, in supercells of 120 to 224 sites, with the screened hybrid HSE06, r²SCAN with 1/ε∞ of exact exchange (DD-r²SCAN), the middle-range hybrid HISS and plain r²SCAN. Each has its own band edges and its own curves, along the line between the two charges' minima. A small v is a vacancy. These missed their lab check: half of 16 in HSE06 were 0.12 to 2.3 eV where the measured activation energy is under 0.09, so a high one doesn't show that the real capture is slow."], "members": [{"member": "(+2/+1)", "note": "It lies on the hexagonal site of C and the quasi-cubic site of Si. Its own record has further notes."}, {"member": "(+1/0)", "note": "It lies on the hexagonal site of C and the quasi-cubic site of Si. DD-r²SCAN's and r²SCAN's rest on an extended curve."}]}]}